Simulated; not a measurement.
{"formula": "Ce2SnS5", "space_group": "Pbam", "property": "magnetic ground state among collinear orders", "method": {"name": "r²SCAN", "program": "dft", "known_error": "On compounds of Ce, Yb and the actinides in our tests, it told rightly whether a magnet has a net moment or is an antiferromagnet in 29 of 41, and gave moments to 30 of 43 that have no magnetic order. Its competing phases and elements may have used one too. Put on one zero, their energies agreed within 0.13 meV per atom in nine of ten, but about one magnetic run in fifty ended in another state."}, "notes": ["The moments are spins alone, and a site's is that within a sphere whose radius is about 0.4 of its atom's shortest bond.", "The polarisation is averaged over about 0.1 eV.", "r²SCAN leaves the 4f electron of trivalent Ce at the Fermi level, which can make an insulator a metal. A partly filled 4f shell has several states in r²SCAN, and a calculation can end in one that is up to 0.1 eV per atom above the lowest.", "r²SCAN can give a metal moments that are too large, or that the real one lacks, and can choose the wrong order.", "The moment on Ce is the spin alone, without the orbital moment, which opposes the spin and is usually larger."], "caution": "Some of these results are doubtful; see the notes after them.", "structure": {"cell": {"a": 7.896, "b": 11.331, "c": 3.975}, "sites": [["Ce", "4g", 0.0644, 0.33, 0], ["Sn", "2b", 0, 0, 0.5], ["S", "2d", 0, 0.5, 0.5], ["S", "4g", 0.1844, 0.0751, 0], ["S", "4h", 0.151, 0.7995, 0.5]], "relaxed_in": "r²SCAN", "starting_structure": "a calculated one from the Materials Project"}, "values": {"magnetic_order": "ferromagnetic", "kind_of_order_is_decided_in_this_method": false, "net_moment_μB_per_formula_unit": 1.96, "magnetisation_T": 0.13, "site_moments_μB": {"Ce": 0.96}, "list_of_orders_from_another_structure_or_filling": [{"order": "spins opposed in half of the Ce–Ce pairs at 3.94 Å, none at 4.03 Å, none at 4.32 Å, half at 5.63 Å, half at 5.84 Å and none at 6.55 Å", "energy_meV_per_magnetic_atom": -74}, {"order": "parallel spins", "energy_meV_per_magnetic_atom": 0}, {"order": "spins opposed in none of the Ce–Ce pairs at 3.94 Å, none at 4.03 Å, half at 4.32 Å, none at 5.63 Å, half at 5.84 Å and half at 6.55 Å", "energy_meV_per_magnetic_atom": 1.4}, {"order": "spins opposed in none of the Ce–Ce pairs at 3.94 Å, all at 4.03 Å, none at 4.32 Å, all at 5.63 Å, none at 5.84 Å and all at 6.55 Å", "energy_meV_per_magnetic_atom": 2.1}]}, "measured": ["Measured: ordered moment 1.15 μB (for Ce, in the basal plane, 1.8 K, SQUID magnetometry)."], "ground_state": {"method": "r²SCAN", "program": "dft", "energy_above_hull_meV_per_atom": 0}, "notes_on_the_results": {"notes": ["By their coarse meshes of k-points, the list's energies can be several meV off.", "The magnetic order is undecided, since no other order was obtained on this structure. The values are for the one that reached it. The pairs that S bridges at over 140° are Ce–S–Ce at 5.63 to 6.38 Å (156 to 180°).", "This is the lowest state found from 15 collinear starts. The list's distances and energies, per Ce, are from rougher runs with fewer k-points, on the structure to which parallel spins first relaxed. With the two compared states relaxed and with the full k-points, none of them lies lower. The list leaves out further states, from +2.5 up.", "Parallel spins gain 83 meV per Ce by a distortion that changes the crystal's symmetry, to which an opposed start led. Much of that gain may come from another filling of the f orbitals, and not from the atoms' moves. No other order was obtained there, so none is compared with it.", "The list is from before parallel spins gained 83 meV per Ce, so its differences hold much of that gain, and aren't couplings of the spins.", "A further run with spin–orbit coupling didn't finish."]}}